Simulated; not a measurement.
{"material": "Ni₂B on InAlAs₂(001)", "family": "metallic compounds on III–V and II–VI semiconductors", "design": {"semiconductor": "InAlAs2", "face": "(001)", "contact": "Ni2B"}, "name": "Ni₂B on InAlAs₂(001)", "semiconductor": "InAlAs2", "semiconductor_face": "(001)", "contact": "Ni2B", "contact_structure": "relaxed from COD 1511265", "contact_space_group": "I4/mcm", "spin": "none, so any magnetic order is left out", "terminating_element": null, "segregated_element": null, "method": "Periodic cells of alternating semiconductor and contact, each with two interfaces and its own orientation of the contact, which takes the strain. The learned potential PET-MAD chose each cell's endings and arrangement. Our DFT code then relaxed all but the semiconductor's middle in r²SCAN (PAW, 480 eV). A barrier joins r²SCAN's Fermi level to the bulk's HSE06 band edges through the electrostatic potential in that middle, with spin–orbit coupling in the valence edge. It and the interface energy are means of the cell's two interfaces. The interface energy is against the bulk semiconductor and the strained contact, whose strain energy is the learned potential's, at the chemical potentials given, which are in the middle of any range that is left free, and against the pure element for any added atoms. That with no reservoir has each cell at the potentials that favour it least, of those that the two crystals allow with the difference between the two mixed elements held as given. A relaxation has settled once its forces are under 0.12 eV/Å and the next step promises under 0.03 eV, or once they are under 0.35 eV/Å and two steps have gained under 0.03 eV.", "check_against_measurements": {"summary": "This method failed its comparison with measurements on such contacts. Against 47 published barriers of cleanly laid contacts on III–V crystals, nearly all pure metals and two on an antimony-covered face, it was 0.30 eV off (root mean square), and 0.19 eV too low on average. The difference between two contacts on one crystal was 0.22 eV off, which is worse than the 0.17 eV of predicting none, though the difference between two semiconductors under one metal did beat that. These compounds, the ordered alloys and interface energies are unchecked. So these values are this method's, and aren't known to be a real contact's.", "properties": {}}, "notes": ["with one cell, the barrier is that of the arrangement found, and another search could give a different one", "arsenic's chemical potential is against its layers as r²SCAN relaxed them, which lie much further apart than in grey arsenic", "every interface is clean and at 0 K; the search lets the outer 3 to 4 Å of each crystal mix, which for a reactive metal can take up most or all of the contact, as that may be only 11 Å thick", "the search is short and can miss the lowest arrangement, and the barriers have no image lowering or band bending", "the k-mesh is shifted to leave out the zone's centre, so states at a band's very edge aren't sampled; a negative barrier means that the Fermi level lies in the band, and its size is rough", "VASP supplied the band edges' small steps from the k-mesh to the true extrema, and the spin–orbit shift", "the two mixed elements' chemical potentials differ as the energies of formation of InAs and AlAs do, or as nearly as the contact allows", "InAlAs₂ is an ordered crystal, which stands for the alloy with equal parts"], "caution": "Some of these results are doubtful; see the notes after them.", "electron_barrier_eV": 0.66, "hole_barrier_eV": 0.7, "hse06_band_gap_eV": 1.36, "interface_energy_J_per_m2": 1.31, "interface_energy_with_no_reservoir_J_per_m2": 1.82, "values_are": "means over the cells", "cells_without_a_result": 0, "barrier_standard_error_eV": 0.14, "barrier_standard_error_is": "from the 0.14 eV by which such a contact's cells usually scatter", "chemical_potentials_against_the_elements_eV": {"In": -0.37, "Al": -0.85, "As": -0.37, "Ni": -0.22, "B": -0.43}, "cells": [{"contact_face": "(310)", "contact_strains_percent": [5.7, -0.5], "area_angstrom2": 103.6, "formula": "Al24As54B37In24Ni94", "electron_barrier_eV": 0.66, "hole_barrier_eV": 0.7, "interface_energy_J_per_m2": 1.31, "k_mesh": [4, 2, 1], "largest_force_eV_per_angstrom": 0.062, "relaxation_settled": true, "thickest_mixed_layer_angstrom": 1.1, "contact_atoms": 131, "contact_atoms_over_3.6_angstrom_from_the_semiconductors": 71, "structure_from_the_learned_potential": {"lattice_angstrom": [[-8.311, 0.0, 0.0], [-4.156, -12.467, 0.0], [2.346, 0.207, 35.8]], "species": ["Ni", "Ni", "Ni", "Ni", "Ni", "Ni", "Ni", "Ni", "Ni", "Ni", "Ni", "Ni", "B", "B", "B", "B", "B", "B", "Ni", "Ni", "Ni", "Ni", "Ni", "Ni", "Ni", "Ni", "Ni", "Ni", "Ni", "Ni", "B", "Ni", "Ni", "As", "Ni", "Ni", "As", "As", "As", "As", "Ni", "As", "In", "In", "In", "In", "In", "In", "As", "As", "As", "As", "As", "As", "Al", "Al", "Al", "Al", "Al", "Al", "As", "As", "As", "As", "As", "As", "In", "In", "In", "In", "In", "In", "As", "As", "As", "As", "As", "As", "Al", "Al", "Al", "Al", "Al", "Al", "As", "As", "As", "As", "As", "As", "In", "In", "In", "In", "In", "In", "As", "As", "As", "As", "As", "As", "Al", "Al", "Al", "Al", "Al", "Al", "As", "As", "As", "As", "As", "As", "In", "In", "In", "In", "In", "In", "As", "As", "As", "As", "As", "As", "Al", "Al", "Al", "Al", "Al", "Al", "As", "As", "Ni", "Ni", "As", "Ni", "As", "As", "Ni", "Ni", "As", "Ni", "Ni", "Ni", "Ni", "Ni", "Ni", "Ni", "Ni", "Ni", "Ni", "Ni", "Ni", "B", "B", "B", "B", "B", "B", "Ni", "Ni", "Ni", "Ni", "Ni", "Ni", "Ni", "Ni", "Ni", "Ni", "Ni", "Ni", "B", "B", "B", "B", "B", "B", "Ni", "Ni", "Ni", "Ni", "Ni", "Ni", "Ni", "Ni", "Ni", "Ni", "Ni", "Ni", "B", "B", "B", "B", "B", "B", "Ni", "Ni", "Ni", "Ni", "Ni", "Ni", "Ni", "Ni", "Ni", "Ni", "Ni", "Ni", "B", "B", "B", "B", "B", "B", "Ni", "Ni", "Ni", "Ni", "Ni", "Ni", "Ni", "Ni", "Ni", "Ni", "Ni", "Ni", "B", "B", "B", "B", "B", "B"], "cartesian_positions_angstrom": [[-4.0, -5.992, -15.376], [-5.401, -1.815, -15.387], [-7.95, -2.533, -15.416], [-6.514, -6.689, -15.4], [-5.125, -10.841, -15.386], [-10.914, -10.104, -15.327], [-8.622, -7.215, -14.354], [-4.23, -3.743, -14.374], [-7.25, -11.405, -14.408], [-2.825, -7.882, -14.228], [-9.786, -12.048, -14.303], [-1.73, -3.036, -14.302], [-7.027, -1.173, -14.146], [-5.619, -5.291, -14.141], [-6.4, -3.186, -14.125], [-4.912, -7.329, -14.09], [-11.871, -11.491, -14.095], [-4.258, -9.438, -14.073], [-2.046, -5.39, -14.101], [-0.722, -0.608, -13.916], [-3.316, -1.287, -13.87], [-7.656, -4.788, -13.925], [-6.336, -8.913, -13.914], [-8.868, -9.648, -13.813], [-5.463, -1.824, -12.873], [-11.059, -10.052, -12.809], [-4.064, -5.902, -12.842], [-6.409, -6.655, -12.841], [-7.879, -2.532, -12.812], [-5.227, -10.846, -12.792], [-7.159, -10.298, -12.76], [-4.622, -8.358, -12.33], [-5.812, -4.174, -12.347], [-8.599, -12.232, -12.33], [-7.138, -0.062, -12.3], [-9.992, -6.792, -12.256], [-9.197, -4.441, -12.299], [-3.607, -3.322, -12.226], [-8.06, -8.039, -12.172], [-1.009, -0.49, -11.713], [-8.448, -10.144, -11.275], [-11.085, -8.414, -11.115], [-6.485, -2.271, -10.502], [-5.847, -5.961, -10.463], [-5.954, -10.18, -10.427], [-10.716, -11.085, -10.21], [-10.162, -6.061, -9.863], [-2.256, -2.178, -10.018], [-8.322, -10.369, -8.847], [-8.34, -2.184, -8.586], [-4.452, -2.036, -8.642], [-7.928, -6.209, -8.611], [-4.084, -6.128, -8.514], [-4.238, -10.438, -8.464], [-8.238, -8.332, -7.361], [-8.25, -4.211, -7.201], [-4.083, -8.283, -7.224], [-4.165, -4.054, -7.199], [-4.228, 0.064, -7.358], [-0.102, -0.083, -7.203], [-10.296, -8.308, -5.934], [-2.055, -4.15, -5.908], [-6.197, -8.327, -5.925], [-6.209, -4.143, -5.85], [-10.435, -12.456, -5.933], [-6.346, -12.483, -5.913], [-10.389, -10.389, -4.298], [-2.078, -6.233, -4.298], [-6.233, -10.389, -4.298], [-6.233, -6.233, -4.298], [-6.233, -2.078, -4.298], [-2.078, -2.078, -4.298], [-8.311, -10.389, -2.695], [-8.311, -6.233, -2.695], [-4.156, -10.389, -2.695], [-4.156, -6.233, -2.695], [-4.156, -2.078, -2.695], [-8.311, -2.078, -2.695], [-8.311, -8.311, -1.348], [-8.311, -4.156, -1.348], [-4.156, -8.311, -1.348], [-4.156, -4.156, -1.348], [-4.156, 0.0, -1.348], [0.0, 0.0, -1.348], [-10.389, -8.311, 0.0], [-2.078, -4.156, 0.0], [-6.233, -8.311, 0.0], [-6.233, -4.156, 0.0], [-10.389, -12.467, 0.0], [-6.233, -12.467, 0.0], [-10.389, -10.389, 1.603], [-2.078, -6.233, 1.603], [-6.233, -10.389, 1.603], [-6.233, -6.233, 1.603], [-6.233, -2.078, 1.603], [-2.078, -2.078, 1.603], [-8.311, -10.389, 3.206], [-8.311, -6.233, 3.206], [-4.156, -10.389, 3.206], [-4.156, -6.233, 3.206], [-4.156, -2.078, 3.206], [-8.311, -2.078, 3.206], [-8.311, -8.311, 4.554], [-8.311, -4.156, 4.554], [-4.156, -8.311, 4.554], [-4.156, -4.156, 4.554], [-4.156, 0.0, 4.554], [0.0, 0.0, 4.554], [-10.414, -8.316, 5.932], [-2.094, -4.149, 5.941], [-6.211, -8.42, 5.912], [-6.212, -4.104, 5.86], [-10.392, -12.431, 5.919], [-6.242, -12.494, 5.887], [-6.084, -6.24, 7.317], [-6.116, -2.052, 7.497], [-10.422, -6.239, 7.54], [-2.137, -2.05, 7.54], [-6.311, -10.508, 7.574], [-10.551, -10.372, 7.583], [-8.145, -6.239, 8.868], [-8.26, -1.994, 9.0], [-8.435, -10.485, 9.108], [-4.208, -6.193, 9.177], [-4.307, -10.481, 9.309], [-4.142, -2.038, 9.311], [-7.937, -4.124, 10.133], [-8.131, -8.296, 10.276], [-4.777, -8.306, 10.573], [-3.934, -4.172, 10.66], [-8.855, -12.384, 10.681], [-7.955, -0.373, 10.889], [-10.558, -8.371, 10.93], [-9.24, -5.27, 11.861], [-4.17, -10.706, 11.738], [-6.69, -8.406, 12.017], [-6.591, -2.968, 12.012], [-4.43, -2.056, 12.191], [-6.414, -10.65, 12.206], [-1.325, -1.838, 12.22], [-10.054, -10.357, 12.197], [-3.054, -6.158, 12.264], [-6.049, -6.333, 12.347], [-6.224, -0.342, 12.566], [-9.252, -7.708, 12.727], [-2.529, -3.719, 12.679], [-4.863, -4.445, 12.81], [-8.071, -12.031, 12.843], [-3.413, -8.538, 12.851], [-8.128, -9.705, 13.722], [-8.307, -0.686, 13.771], [-7.134, -4.833, 13.811], [-2.721, -1.439, 13.876], [-9.614, -5.548, 13.993], [-5.449, -9.135, 13.949], [-9.584, -11.241, 13.97], [-10.145, -9.26, 13.993], [-2.573, -7.15, 14.077], [-4.727, -0.984, 14.037], [-4.02, -3.0, 14.057], [-3.324, -5.074, 14.116], [-11.664, -10.77, 14.16], [-4.677, -6.648, 14.241], [-6.194, -2.45, 14.215], [-8.71, -3.039, 14.242], [-7.146, -7.292, 14.272], [-5.874, -11.502, 14.32], [-9.292, -7.821, 15.297], [-6.323, -0.205, 15.207], [-3.493, -8.569, 15.304], [-2.447, -3.672, 15.345], [-5.001, -4.384, 15.292], [-7.991, -11.994, 15.339], [-6.352, -5.932, 15.548], [-7.779, -1.736, 15.493], [-4.892, -10.19, 15.563], [-5.675, -7.938, 15.592], [-7.139, -3.751, 15.567], [-4.28, -12.078, 15.538], [-2.685, -6.085, 15.882], [-4.12, -1.914, 15.831], [-9.586, -10.197, 15.786], [-8.398, -5.348, 15.911], [-1.507, -1.168, 15.835], [-7.043, -9.514, 15.847], [-7.298, -7.303, 16.828], [-8.736, -3.117, 16.798], [-5.935, -11.447, 16.839], [-4.788, -6.591, 16.862], [-6.21, -2.415, 16.815], [-11.655, -10.738, 16.842], [-8.666, -8.845, 17.071], [-1.752, -4.706, 17.1], [-3.171, -0.52, 17.076], [-8.011, -10.88, 17.119], [-9.397, -6.723, 17.147], [-2.528, -2.518, 17.104], [-4.995, -8.98, 17.319], [-6.403, -4.795, 17.319], [-7.796, -0.631, 17.305], [-10.752, -8.266, 17.394], [-3.872, -4.103, 17.38], [-9.423, -12.409, 17.36], [-9.633, -10.201, 18.347], [-2.757, -6.047, 18.354], [-4.152, -1.877, 18.337], [-7.11, -9.51, 18.4], [-8.507, -5.35, 18.426], [-1.586, -1.18, 18.366], [-11.035, -11.744, 18.606], [-4.091, -7.626, 18.607], [-5.51, -3.43, 18.582], [-6.237, -1.285, 18.622], [-3.434, -9.624, 18.651], [-4.852, -5.454, 18.647], [-7.349, -11.876, 18.903], [-8.732, -7.743, 18.894], [-1.835, -3.551, 18.852], [-4.809, -11.18, 18.899], [-6.196, -7.029, 18.917], [-7.603, -2.836, 18.876], [-7.86, -0.639, 19.879], [-5.091, -8.968, 19.857], [-6.476, -4.791, 19.827], [-9.45, -12.399, 19.9], [-10.819, -8.251, 19.926], [-3.916, -4.085, 19.894], [-0.915, -2.166, 20.139], [-6.472, -10.486, 20.161], [-7.798, -6.455, 20.147], [-8.609, -4.083, 20.132], [-5.775, -12.606, 20.16], [-7.163, -8.384, 20.237]]}, "structure_relaxed_in_r2scan": {"lattice_angstrom": [[-8.311, 0.0, 0.0], [-4.156, -12.467, 0.0], [2.358, 0.217, 35.792]], "species": ["Ni", "Ni", "Ni", "Ni", "Ni", "Ni", "Ni", "Ni", "Ni", "Ni", "Ni", "Ni", "B", "B", "B", "B", "B", "B", "Ni", "Ni", "Ni", "Ni", "Ni", "Ni", "Ni", "Ni", "Ni", "Ni", "Ni", "Ni", "B", "Ni", "Ni", "As", "Ni", "Ni", "As", "As", "As", "As", "Ni", "As", "In", "In", "In", "In", "In", "In", "As", "As", "As", "As", "As", "As", "Al", "Al", "Al", "Al", "Al", "Al", "As", "As", "As", "As", "As", "As", "In", "In", "In", "In", "In", "In", "As", "As", "As", "As", "As", "As", "Al", "Al", "Al", "Al", "Al", "Al", "As", "As", "As", "As", "As", "As", "In", "In", "In", "In", "In", "In", "As", "As", "As", "As", "As", "As", "Al", "Al", "Al", "Al", "Al", "Al", "As", "As", "As", "As", "As", "As", "In", "In", "In", "In", "In", "In", "As", "As", "As", "As", "As", "As", "Al", "Al", "Al", "Al", "Al", "Al", "As", "As", "Ni", "Ni", "As", "Ni", "As", "As", "Ni", "Ni", "As", "Ni", "Ni", "Ni", "Ni", "Ni", "Ni", "Ni", "Ni", "Ni", "Ni", "Ni", "Ni", "B", "B", "B", "B", "B", "B", "Ni", "Ni", "Ni", "Ni", "Ni", "Ni", "Ni", "Ni", "Ni", "Ni", "Ni", "Ni", "B", "B", "B", "B", "B", "B", "Ni", "Ni", "Ni", "Ni", "Ni", "Ni", "Ni", "Ni", "Ni", "Ni", "Ni", "Ni", "B", "B", "B", "B", "B", "B", "Ni", "Ni", "Ni", "Ni", "Ni", "Ni", "Ni", "Ni", "Ni", "Ni", "Ni", "Ni", "B", "B", "B", "B", "B", "B", "Ni", "Ni", "Ni", "Ni", "Ni", "Ni", "Ni", "Ni", "Ni", "Ni", "Ni", "Ni", "B", "B", "B", "B", "B", "B"], "cartesian_positions_angstrom": [[-4.011, -5.998, -15.366], [-5.433, -1.805, -15.389], [-7.976, -2.539, -15.418], [-6.536, -6.69, -15.405], [-5.148, -10.85, -15.39], [-10.94, -10.113, -15.317], [-8.647, -7.226, -14.346], [-4.259, -3.737, -14.385], [-7.289, -11.394, -14.416], [-2.844, -7.879, -14.214], [-9.787, -12.039, -14.287], [-1.773, -3.042, -14.302], [-7.035, -1.173, -14.15], [-5.646, -5.286, -14.154], [-6.402, -3.202, -14.148], [-4.939, -7.344, -14.112], [-11.884, -11.504, -14.102], [-4.279, -9.43, -14.08], [-2.046, -5.397, -14.116], [-0.728, -0.634, -13.889], [-3.337, -1.276, -13.874], [-7.683, -4.777, -13.919], [-6.359, -8.91, -13.918], [-8.89, -9.634, -13.808], [-5.465, -1.83, -12.875], [-11.092, -10.065, -12.809], [-4.096, -5.896, -12.863], [-6.456, -6.664, -12.88], [-7.877, -2.562, -12.827], [-5.251, -10.824, -12.823], [-7.18, -10.304, -12.768], [-4.65, -8.324, -12.322], [-5.839, -4.186, -12.358], [-8.596, -12.248, -12.32], [-7.142, -0.085, -12.306], [-10.026, -6.77, -12.24], [-9.22, -4.429, -12.283], [-3.637, -3.334, -12.223], [-8.107, -8.033, -12.151], [-1.032, -0.401, -11.689], [-8.4, -10.161, -11.245], [-11.113, -8.436, -11.128], [-6.451, -2.253, -10.504], [-5.827, -6.016, -10.504], [-5.898, -9.992, -10.458], [-10.692, -11.111, -10.234], [-10.166, -6.098, -9.841], [-2.192, -2.19, -10.055], [-8.307, -10.371, -8.83], [-8.309, -2.179, -8.576], [-4.4, -2.042, -8.66], [-7.906, -6.21, -8.615], [-4.102, -6.151, -8.507], [-4.214, -10.437, -8.471], [-8.239, -8.333, -7.361], [-8.236, -4.212, -7.203], [-4.075, -8.298, -7.213], [-4.15, -4.061, -7.215], [-4.203, 0.054, -7.366], [-0.088, -0.078, -7.201], [-10.29, -8.306, -5.92], [-2.046, -4.152, -5.903], [-6.198, -8.324, -5.916], [-6.194, -4.144, -5.846], [-10.416, -12.46, -5.925], [-6.333, -12.479, -5.903], [-10.389, -10.389, -4.298], [-2.078, -6.233, -4.298], [-6.233, -10.389, -4.298], [-6.233, -6.233, -4.298], [-6.233, -2.078, -4.298], [-2.078, -2.078, -4.298], [-8.311, -10.389, -2.695], [-8.311, -6.233, -2.695], [-4.156, -10.389, -2.695], [-4.156, -6.233, -2.695], [-4.156, -2.078, -2.695], [-8.311, -2.078, -2.695], [-8.311, -8.311, -1.348], [-8.311, -4.156, -1.348], [-4.156, -8.311, -1.348], [-4.156, -4.156, -1.348], [-4.156, 0.0, -1.348], [0.0, 0.0, -1.348], [-10.389, -8.311, 0.0], [-2.078, -4.156, 0.0], [-6.233, -8.311, 0.0], [-6.233, -4.156, 0.0], [-10.389, -12.467, 0.0], [-6.233, -12.467, 0.0], [-10.389, -10.389, 1.603], [-2.078, -6.233, 1.603], [-6.233, -10.389, 1.603], [-6.233, -6.233, 1.603], [-6.233, -2.078, 1.603], [-2.078, -2.078, 1.603], [-8.311, -10.389, 3.206], [-8.311, -6.233, 3.206], [-4.156, -10.389, 3.206], [-4.156, -6.233, 3.206], [-4.156, -2.078, 3.206], [-8.311, -2.078, 3.206], [-8.311, -8.311, 4.554], [-8.311, -4.156, 4.554], [-4.156, -8.311, 4.554], [-4.156, -4.156, 4.554], [-4.156, 0.0, 4.554], [0.0, 0.0, 4.554], [-10.414, -8.315, 5.923], [-2.096, -4.142, 5.938], [-6.214, -8.421, 5.91], [-6.212, -4.1, 5.854], [-10.394, -12.432, 5.921], [-6.243, -12.49, 5.884], [-6.07, -6.234, 7.316], [-6.118, -2.059, 7.504], [-10.439, -6.237, 7.536], [-2.14, -2.042, 7.547], [-6.321, -10.515, 7.585], [-10.567, -10.366, 7.578], [-8.153, -6.234, 8.842], [-8.262, -2.014, 9.002], [-8.459, -10.471, 9.096], [-4.208, -6.18, 9.184], [-4.318, -10.46, 9.297], [-4.146, -2.014, 9.307], [-7.988, -4.142, 10.145], [-8.183, -8.277, 10.268], [-4.831, -8.321, 10.581], [-3.942, -4.144, 10.652], [-8.869, -12.373, 10.682], [-7.941, -0.399, 10.893], [-10.604, -8.385, 10.934], [-9.329, -5.295, 11.812], [-4.126, -10.73, 11.728], [-6.772, -8.402, 12.027], [-6.649, -3.038, 12.053], [-4.481, -2.036, 12.23], [-6.363, -10.63, 12.189], [-1.343, -1.823, 12.188], [-10.032, -10.32, 12.256], [-3.121, -6.17, 12.303], [-5.977, -6.378, 12.368], [-6.224, -0.278, 12.574], [-9.269, -7.713, 12.722], [-2.527, -3.707, 12.652], [-4.876, -4.444, 12.793], [-8.036, -12.003, 12.828], [-3.424, -8.543, 12.877], [-8.133, -9.703, 13.733], [-8.317, -0.692, 13.769], [-7.073, -4.884, 13.858], [-2.738, -1.44, 13.854], [-9.615, -5.543, 13.971], [-5.452, -9.143, 13.936], [-9.544, -11.296, 14.016], [-10.158, -9.222, 14.029], [-2.564, -7.168, 14.097], [-4.752, -0.904, 14.037], [-3.993, -3.028, 14.058], [-3.335, -5.038, 14.127], [-11.657, -10.773, 14.166], [-4.671, -6.648, 14.276], [-6.159, -2.44, 14.224], [-8.634, -3.064, 14.172], [-7.118, -7.323, 14.3], [-5.848, -11.491, 14.319], [-9.281, -7.807, 15.303], [-6.337, -0.204, 15.228], [-3.494, -8.576, 15.318], [-2.402, -3.644, 15.317], [-4.985, -4.375, 15.288], [-7.968, -11.974, 15.326], [-6.329, -5.945, 15.574], [-7.766, -1.75, 15.488], [-4.898, -10.165, 15.568], [-5.646, -7.976, 15.609], [-7.118, -3.743, 15.58], [-4.276, -12.088, 15.549], [-2.682, -6.06, 15.865], [-4.11, -1.897, 15.809], [-9.591, -10.197, 15.789], [-8.393, -5.354, 15.898], [-1.521, -1.178, 15.815], [-7.045, -9.528, 15.854], [-7.283, -7.306, 16.83], [-8.709, -3.115, 16.783], [-5.907, -11.456, 16.836], [-4.768, -6.593, 16.858], [-6.189, -2.414, 16.822], [-11.658, -10.743, 16.838], [-8.673, -8.831, 17.074], [-1.744, -4.689, 17.087], [-3.176, -0.493, 17.082], [-8.001, -10.892, 17.118], [-9.379, -6.722, 17.134], [-2.51, -2.536, 17.088], [-4.997, -8.986, 17.336], [-6.397, -4.803, 17.317], [-7.806, -0.644, 17.298], [-10.752, -8.265, 17.39], [-3.87, -4.111, 17.361], [-9.418, -12.406, 17.361], [-9.634, -10.192, 18.34], [-2.736, -6.042, 18.341], [-4.144, -1.884, 18.317], [-7.12, -9.498, 18.39], [-8.494, -5.337, 18.42], [-1.587, -1.172, 18.351], [-11.038, -11.748, 18.606], [-4.099, -7.597, 18.609], [-5.508, -3.432, 18.584], [-6.241, -1.269, 18.615], [-3.421, -9.639, 18.641], [-4.826, -5.474, 18.626], [-7.367, -11.871, 18.902], [-8.745, -7.736, 18.9], [-1.842, -3.548, 18.836], [-4.816, -11.182, 18.901], [-6.203, -7.039, 18.913], [-7.601, -2.848, 18.886], [-7.851, -0.643, 19.876], [-5.088, -8.964, 19.853], [-6.445, -4.808, 19.818], [-9.452, -12.392, 19.908], [-10.826, -8.237, 19.912], [-3.921, -4.074, 19.879], [-0.936, -2.155, 20.119], [-6.486, -10.468, 20.149], [-7.801, -6.449, 20.135], [-8.622, -4.089, 20.12], [-5.781, -12.594, 20.14], [-7.167, -8.393, 20.225]]}}], "notes_on_the_results": {"notes": ["in cell 1 the two interfaces together are rich in the semiconductor's anions, as the search could choose among a face's endings and add atoms; a real contact with fewer to draw on could have another barrier", "the search could add or remove atoms at the chemical potentials given, as if from a reservoir, and the interface energy includes what that gained; had the two crystals been their only source, with pure elements left over or the alloy's proportions shifted, the same cells would give 1.82 J/m², or less if those elements reacted in turn", "along (001) this ordered alloy is a stack of pure planes, and the search tried only three of each face's four endings, so which parent compound's layer meets the contact, and a surplus of up to a plane, may come from that limit or from only a slight preference"]}, "run_times": ["structure search with the learned potential PET-MAD, 2 runs (223 to 233 atoms): 977 to 1,137 s each on 16 vCPUs (AMD EPYC).", "r²SCAN relaxation in our DFT code (233 atoms): 264 s on 60 vCPUs (AMD EPYC).", "r²SCAN single point in our DFT code (233 atoms): 538 s on 60 vCPUs (AMD EPYC)."]}